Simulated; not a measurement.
{"formula": "SrBiO2Cl", "space_group": "Cmcm", "property": "refractive index and optical absorption", "method": {"name": "r²SCAN by independent particles, moved to HSE06's gap, without excitons, local fields, phonons or spin–orbit coupling", "program": "dft", "known_error": "In our tests on 54 crystals with direct gaps over 1.2 eV, it missed the refractive index measured below the gap by 3% on average, while Abbe numbers were about a quarter too high, and absorption near the edge was often only half the measured."}, "notes": ["If p, d or f levels of Bi form a band edge, spin–orbit coupling mixes them, which can brighten a weak or forbidden transition, though not one that parity forbids, and can shrink the spread between polarisations.", "The onsets share the error of HSE06's gap. In our tests on 56 compounds of Tl, Pb or Bi, HSE06 without spin–orbit coupling missed the measured gap by 0.5 eV on average, and was usually too wide.", "Coordinates of k are in the reciprocal axes of the conventional cell.", "The remaining notes are on the crystal's structure and ground state.", "With spin–orbit coupling a gap in r²SCAN is usually too narrow, so it needn't be nearer the real one than the gap without."], "caution": "Some of these results are doubtful; see the notes after them.", "structure": {"cell": {"a": 5.734, "b": 12.461, "c": 5.612}, "sites": [["Sr", "4c", 0, 0.1096, 0.25], ["Bi", "4c", 0, 0.4182, 0.25], ["O", "8e", 0.267, 0, 0], ["Cl", "4c", 0, 0.7556, 0.25]], "relaxed_in": "r²SCAN", "starting_structure": "a calculated one from the Materials Project"}, "values": {"refractive_index_at_long_wavelengths": 1.98, "electronic_permittivity": 3.94, "refractive_index_at_589_nm": 2.03, "refractive_index_at_589_nm_by_polarisation": {"along a": 2.05, "along b": 1.97, "along c": 2.09}, "birefringence_at_long_wavelengths": 0.107, "birefringence_at_589_nm": 0.118, "abbe_number": 28, "onset_of_direct_absorption_at_1_per_μm_eV": 4.97, "onset_above_band_gap_eV": 0.48, "onset_of_direct_absorption_at_10_per_μm_eV": 5.23, "direct_absorption_at_589_nm_per_μm": 0, "efficiency_of_an_ideal_solar_cell_0.5_μm_thick_by_direct_absorption_percent": 0.0}, "ground_state": {"method": "r²SCAN", "program": "dft", "energy_above_hull_meV_per_atom": 0, "magnetic_order": "none"}, "notes_on_the_results": {"notes": ["Every transition is moved up by 0.61 eV, which makes the least direct gap 4.60 eV, as in HSE06. The band gap in HSE06 is 4.50 eV, and without phonons nothing is absorbed between the two.", "The transition across r²SCAN's least direct gap, at a point near k = (0.41, 0.04, 0), is weak: its Kane energy 2|p|²/m is 0.01 eV, as a mean over polarisations (0.00 along a, 0.03 along b and 0.00 along c). The first transition at that point whose mean Kane energy is 1 eV or more lies 0.41 eV higher.", "Direct absorption that is under 1 per μm, but can still matter in a thick piece, begins at the least direct gap of 4.60 eV.", "Some polarisation reaches 1 per μm at 4.96 eV, and at 5.35 eV all of them do, a spread of 0.39 eV. By axis, it is first reached at 5.35 eV along a, 4.97 eV along b and 4.96 eV along c.", "Up to 12 eV, the mean ε₂, smoothed, has peaks of 6.3 at 7.2 eV and 4.6 at 10.2 eV.", "Spin–orbit coupling, which is left out, narrows the least direct gap by 0.32 eV, and may move the onsets by as much.", "The remaining notes are on the crystal's structure and ground state.", "Without spin–orbit coupling, a wide gap in r²SCAN of an oxide of Bi is typically within about 10% of the measured edge of absorption."]}, "run_times": {"this_property": ["HSE06 single point with band energies (10 atoms, 36 k-points, bands at 3 k-points): 12 s on 16 vCPUs (AMD EPYC).", "r²SCAN single point with independent-particle optics, 2 runs (10 atoms, 96 k-points): 11 s (1 k-point for the optics, 31 empty bands) and 2.5 min (49 empty bands) on 4 vCPUs (AMD EPYC).", "Together these used 14 vCPU-minutes."]}}